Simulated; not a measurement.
{"formula": "MgCu3Al9", "space_group": "C2/m", "property": "optical response and colour of a metal", "method": {"name": "r²SCAN", "program": "dft", "known_error": "In our tests on 21 metals, its reflectance near 633 nm missed the measured one by 4 percentage points in the median, but by 19 to 28 in copper, TiN and AuAl₂, and in an earlier test by 38 in VN."}, "notes": ["The spectrum is that of independent particles, without local fields or spin–orbit coupling. The free electrons' damping isn't calculated, but taken as 0.1 eV. The transitions between bands are smeared by 0.1 eV, and their lifetimes, which would smooth peaks and dips, are left out.", "A reflectance is a flat surface's at normal incidence, and the colour is that of its mirror reflection in daylight. They and ε are means over polarisations. The film is free-standing and has that mean ε, and the sunlight is AM1.5G. The sphere is far smaller than the wavelength, and a value for a range is a mean over photon energy.", "r²SCAN puts the filled d bands of Cu too high, so any transitions from them begin too low, in a true metal by some tenths of an eV.", "The lowest plasmon is taken as the first energy at which ε₁ rises through zero with an ε₂ under 2, or under 5 if that zero is sharp. The strongest peak of energy loss can lie far higher. Over 8 eV ε₁ often grazes zero, so the plasmon can be many eV wide, and another zero could have counted. Its energy hasn't been tested against measurement."], "values": {"unscreened_plasma_energy_of_free_electrons_eV": 5.81, "least_unscreened_plasma_energy_over_polarisations_eV": 5.04, "polarisation_of_plasmon_and_onset": "in the direction in which the crystal conducts best", "lowest_plasmon_eV": 15.63, "interband_onset_eV": null, "reflectance_percent": {"450 nm": 82, "550 nm": 81, "633 nm": 80, "650 nm": 80}, "permittivity_at_633_nm": {"ε1": -32, "ε2": 34}, "interband_ε2": {"0.5 eV": 194, "0.75 eV": 134, "1 eV": 90, "1.25 eV": 68, "1.5 eV": 51, "2 eV": 33, "3 eV": 11, "5 eV": 3.9}, "plasmonic_quality_−ε1/ε2_at_633_nm": 0.94, "colour_CIELAB": {"L*": 92, "a*": 0, "b*": -1, "C*": 1}, "sunlight_absorbed_by_an_opaque_piece_percent": 19, "daylight_through_a_10_nm_film_percent": 10, "width_of_hyperbolic_range_eV": 0.0, "absorption_of_a_small_sphere_in_water_um2_per_um3": {"400 to 700 nm": 5.5, "700 to 1350 nm": 1.7}, "mean_interband_ε2_from_800_to_2500_nm": 101}, "structure": {"cell": {"a": 4.95, "b": 12.744, "c": 6.765, "beta": 110.29}, "sites": [["Mg", "2a", 0, 0, 0], ["Cu", "2d", 0, 0.5, 0.5], ["Cu", "4e", 0.25, 0.25, 0], ["Al", "2c", 0, 0, 0.5], ["Al", "8j", 0.0992, 0.3908, 0.211], ["Al", "8j", 0.1674, 0.1787, 0.3439]], "relaxed_in": "r²SCAN", "starting_structure": "a calculated one from the Alexandria database"}, "ground_state": {"method": "r²SCAN", "program": "dft", "energy_above_hull_meV_per_atom": 84, "magnetic_order": "none"}, "notes_on_the_results": {"notes": ["The free electrons' plasma energy is 5.81 eV (6.2 along b, 6.1 perpendicular to the ab plane and 5.0 along a). The plasmon is given for light polarised in the direction in which the crystal conducts best. With the transitions between bands, the lowest plasmon lies at 15.63 eV, where that polarisation's ε₁ rises through zero and ε₂, with the free electrons' part, is 0.27.", "For light polarised in the direction in which the crystal conducts best, the ε₂ of the transitions between bands is already over 1 at 0.3 eV, the lowest energy that is looked at, so no onset is given. A clear window, in which it stays under 1 just above the plasmon, is looked for only where the plasmon lies under 5 eV.", "At 633 nm, by axis, ε is −40 + 28i along b, −35 + 33i at 33° from c and −21 + 41i at 13° from a. Depending on the polarisation, the reflectance runs from 74 to 84%, a contrast of 10 points.", "The absorption of a small sphere of it in water has no strong, clear peak between 0.5 and 5 eV, but rises to 77 μm² per μm³ by 5 eV. The sphere's plasmon needs ε₁ near −3.5 and a small ε₂."]}, "run_times": {"this_property": ["r²SCAN single point with independent-particle optics (13 atoms, 375 k-points, 111 bands, k·p interpolation between the k-points): 48 s on 16 vCPUs (AMD EPYC)."]}}